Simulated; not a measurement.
{"formula": "Y8AsP3Te4", "space_group": "R-3m", "property": "relaxed structure and formation energy", "method": {"name": "r²SCAN+rVV10", "program": "dft"}, "notes": ["A learned potential took the relaxation's first steps, and DFT finished it. No distortion of lower symmetry was looked for, except any that an order of spins or orbitals brings, so the crystal may be unstable against one.", "The values with spin–orbit coupling rest on a further run, with no atom moved. All the others leave it out.", "The hull is built from a list of measured and predicted phases of these elements, in the same method. Most of those were relaxed by a learned potential and then loosely by DFT, which in a few left the potential's cell as it was.", "In our tests the cohesive energies of 22 transition metals missed by 0.4 eV per atom on average, and a compound carries its elements' errors in proportion.", "The states at the Fermi level are averaged over about 0.1 eV.", "A label such as Y1 counts that element's sites, in the structure's order.", "Our list of phases has no other structure of this formula, so none was compared."], "values": {"formation_energy_eV_per_atom": -1.81, "energy_above_hull_meV_per_atom": 15, "cohesive_energy_eV_per_atom": 5.46, "band_gap_eV": 0.0, "states_at_fermi_level_per_eV_per_atom": 0.39, "unenhanced_sommerfeld_coefficient_mJ_per_K2_per_mol_of_atoms": 0.92, "density_g_per_cm3": 5.56, "volume_Å3_per_atom": 25.92, "magnetic_order": "none", "formation_energy_with_spin_orbit_eV_per_atom": -1.806, "band_gap_with_spin_orbit_eV": 0.0, "states_at_fermi_level_with_spin_orbit_per_eV_per_atom": 0.39, "dimensions_of_bonding": 3, "is_polar": false, "nearest_neighbours_Å": {"Y–P": 2.8, "Y–As": 2.85, "Y–Te": 3.09}, "neighbours": {"Y1": "3 P at 2.81 Å and 3 Te at 3.13 Å [YP₃Te₃ octahedron, angles 82 to 95°]", "Y2": "2 P at 2.80 Å, 1 As at 2.85 Å and 3 Te (1 at 3.09 and 2 at 3.14 Å) [YP₂AsTe₃ octahedron, angles 82 to 95°]", "As": "6 Y at 2.85 Å", "P": "6 Y (4 at 2.80 and 2 at 2.81 Å)", "Te1": "6 Y at 3.09 Å", "Te2": "6 Y (2 at 3.13 and 4 at 3.14 Å)"}, "shortest_distances_of_other_pairs_Å": {"Y–Y": 3.79}, "lowest_mixture_of_other_formulas": [{"formula": "Y2PTe", "space_group": "P6_3/mmc", "share_of_atoms": 0.75, "formation_energy_eV_per_atom": -1.838, "structure_is_by_analogy": true}, {"formula": "Y2AsTe", "space_group": "P6_3/mmc", "share_of_atoms": 0.25, "formation_energy_eV_per_atom": -1.787, "structure_is_by_analogy": true}], "energy_above_that_mixture_meV_per_atom": 15}, "structure": {"cell": {"a": 8.26, "c": 21.057}, "sites": [["Y", "6c", 0, 0, 0.2632], ["Y", "18h", 0.1639, 0.8361, 0.5955], ["As", "3a", 0, 0, 0], ["P", "9e", 0.5, 0, 0], ["Te", "3b", 0, 0, 0.5], ["Te", "9d", 0.5, 0, 0.5]], "relaxed_in": "r²SCAN+rVV10", "before_relaxation": {"source": "a calculated one from the Alexandria database", "space_group": "R-3m", "cell": {"a": 8.287, "c": 21.234}, "sites": [["Y", "6c", 0, 0, 0.2635], ["Y", "18h", 0.1638, 0.8362, 0.596], ["As", "3a", 0, 0, 0], ["P", "9e", 0.5, 0, 0], ["Te", "3b", 0, 0, 0.5], ["Te", "9d", 0.5, 0, 0.5]]}}, "notes_on_the_results": {"notes": ["Through its 3 P and 3 Te, Y1 shares edges with 12 Y, and corners with 6 Y (Y–P/Te–Y 180°). Through its 1 As, 2 P and 3 Te, Y2 shares edges with 12 Y, and corners with 6 Y (Y–P/As/Te–Y 180°).", "The formation energy is relative to hcp Y (ferromagnetic in r²SCAN+rVV10, unlike the real metal; the moments lower that metal by about 40 meV per Y atom), grey As, black P (measured enthalpies usually start from red P or else from white P, which lies higher) and trigonal Te.", "No lower state came from starting with parallel spins."], "on_the_method": {"known_error": "On compounds with a large volume per atom in our tests, it missed measured formation enthalpies by 0.06 eV per atom and volumes by 1.7% on average. Its competing phases and elements may have used any of our builds. Put on one zero, their energies agreed within 0.13 meV per atom in nine of ten, but about one magnetic run in fifty ended in another state."}}, "run_times": {"relaxation_and_ground_state": ["The learned potential PET-MAD, first guess at the structure, which DFT may not use (16 atoms): 10 s on 4 vCPUs (AMD EPYC).", "r²SCAN+rVV10 single point, 2 runs (16 atoms): 16 s (108 k-points, light settings) and 28 s (3×3×3 k-mesh, spin-polarised) on 4 vCPUs (AMD EPYC).", "r²SCAN+rVV10 single point, 3 runs (16 atoms): from 11 s (108 k-points, spin-polarised, light settings) to 17 s (8×8×8 k-mesh) on 16 vCPUs (AMD EPYC), summing to 39 s.", "r²SCAN+rVV10 relaxation (16 atoms, 98 k-points, 5 steps): 11 s on 16 vCPUs (AMD EPYC).", "r²SCAN+rVV10 single point with band energies (16 atoms, 5×5×5 k-mesh, bands at 65 k-points): 15 s on 16 vCPUs (AMD EPYC).", "r²SCAN+rVV10 single point with density of states (16 atoms, 4×4×4 k-mesh, 8×8×8 k-mesh for the density of states): 14 s on 16 vCPUs (AMD EPYC).", "r²SCAN+rVV10+SOC single point with density of states (16 atoms, 4×4×4 k-mesh, 8×8×8 k-mesh for the density of states): 39 s on 16 vCPUs (AMD EPYC).", "Together these used 35 vCPU-minutes."]}}